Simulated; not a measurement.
{"formula": "CaY2Sn9", "space_group": "P4/mmm", "property": "relaxed structure and formation energy", "method": {"name": "r²SCAN", "program": "dft", "known_error": "On alloys and other crystals with few anions or none in our tests, it missed measured formation enthalpies by 0.05 eV per atom and volumes by 1.5% on average. Its competing phases and elements may have used any of our builds. Put on one zero, their energies agreed within 0.13 meV per atom in nine of ten, but about one magnetic run in fifty ended in another state."}, "notes": ["A learned potential took the relaxation's first steps, and DFT finished it. No distortion of lower symmetry was looked for, except any that an order of spins or orbitals brings, so the crystal may be unstable against one.", "The values with spin–orbit coupling rest on a further run, with no atom moved. All the others leave it out.", "The hull is built from a list of measured and predicted phases of these elements, in the same method. Most of those were relaxed by a learned potential and then loosely by DFT, which in a few left the potential's cell as it was.", "In our tests the cohesive energies of 22 transition metals missed by 0.4 eV per atom on average, and a compound carries its elements' errors in proportion.", "The states at the Fermi level are averaged over about 0.1 eV.", "A label such as Sn1 counts that element's sites, in the structure's order.", "Our list of phases has no other structure of this formula, so none was compared.", "r²SCAN puts grey tin, the reference for Sn, about 0.1 eV per atom too far below white tin, the metal (against the real difference in Mehl et al., arXiv:2010.07168). So a metal's formation energy can be about 0.1 eV too high for each Sn atom, as our fit to measured intermetallics also finds, with a wide scatter. That changes its energy above the hull only where elemental Sn is a competing phase."], "structure": {"cell": {"a": 4.706, "c": 14.156}, "sites": [["Ca", "1a", 0, 0, 0], ["Y", "2g", 0, 0, 0.3358], ["Sn", "1c", 0.5, 0.5, 0], ["Sn", "2e", 0, 0.5, 0.5], ["Sn", "2h", 0.5, 0.5, 0.3335], ["Sn", "4i", 0, 0.5, 0.1683]], "relaxed_in": "r²SCAN", "before_relaxation": {"source": "a calculated one from the Alexandria database", "space_group": "P4/mmm", "cell": {"a": 4.804, "c": 13.807}, "sites": [["Ca", "1a", 0, 0, 0], ["Y", "2g", 0, 0, 0.3362], ["Sn", "1c", 0.5, 0.5, 0], ["Sn", "2e", 0, 0.5, 0.5], ["Sn", "2h", 0.5, 0.5, 0.3338], ["Sn", "4i", 0, 0.5, 0.1685]]}}, "values": {"formation_energy_eV_per_atom": -0.389, "energy_above_hull_meV_per_atom": 68, "cohesive_energy_eV_per_atom": 3.69, "band_gap_eV": 0.0, "states_at_fermi_level_per_eV_per_atom": 0.54, "unenhanced_sommerfeld_coefficient_mJ_per_K2_per_mol_of_atoms": 1.27, "density_g_per_cm3": 6.81, "volume_Å3_per_atom": 26.12, "magnetic_order": "none", "formation_energy_with_spin_orbit_eV_per_atom": -0.387, "band_gap_with_spin_orbit_eV": 0.0, "states_at_fermi_level_with_spin_orbit_per_eV_per_atom": 0.57, "dimensions_of_bonding": 3, "is_polar": false, "nearest_neighbours_Å": {"Y–Sn": 3.31, "Sn–Sn": 3.32, "Ca–Sn": 3.33}, "neighbours": {"Ca": "12 Sn (4 at 3.33 and 8 at 3.35 Å) [cuboctahedron]", "Y": "12 Sn (4 at 3.31, 4 at 3.33 and 4 at 3.34 Å) [cuboctahedron]", "Sn1": "4 Ca at 3.33 Å and 8 Sn at 3.35 Å [cuboctahedron]", "Sn2": "4 Y at 3.31 Å and 8 Sn at 3.33 Å [cuboctahedron]", "Sn3": "8 Sn (4 at 3.32 and 4 at 3.33 Å) and 4 Y at 3.33 Å", "Sn4": "8 Sn (2 at 3.32, 4 at 3.33 and 2 at 3.35 Å), 2 Y at 3.34 Å and 2 Ca at 3.35 Å"}, "lowest_mixture_of_other_formulas": [{"formula": "Y2Sn5", "space_group": "Pmmn", "share_of_atoms": 0.583, "formation_energy_eV_per_atom": -0.549, "structure_is_by_analogy": true}, {"formula": "CaSn2", "space_group": "R-3m", "share_of_atoms": 0.25, "formation_energy_eV_per_atom": -0.548, "structure_is_by_analogy": true}, {"formula": "Sn", "share_of_atoms": 0.167}], "energy_above_that_mixture_meV_per_atom": 68}, "notes_on_the_results": {"notes": ["The formation energy is relative to fcc Ca, hcp Y (ferromagnetic in r²SCAN, unlike the real metal; the moments lower that metal by about 40 meV per Y atom) and grey Sn.", "The relaxed crystal is itself among the listed phases, one from Alexandria.", "No moments survive from a start with parallel spins."]}, "run_times": {"relaxation_and_ground_state": ["The learned potential PET-MAD, first guess at the structure, which DFT may not use (12 atoms): 11 s on 4 vCPUs (AMD EPYC).", "r²SCAN single point, 4 runs (12 atoms): from 10 s (128 k-points, light settings) to 24 s (32 k-points, spin-polarised) on 4 vCPUs, summing to 77 s.", "r²SCAN relaxation, 2 runs (12 atoms): 12 s (128 k-points, 7 steps) and 18 s (288 k-points, 8 steps) on 16 vCPUs (AMD EPYC).", "r²SCAN single point with band energies (12 atoms, 144 k-points, bands at 102 k-points): 18 s on 16 vCPUs (AMD EPYC).", "r²SCAN single point with density of states (12 atoms, 72 k-points, 576-point k-mesh for the density of states): 7 s on 16 vCPUs (AMD EPYC).", "r²SCAN+SOC single point with density of states (12 atoms, 72 k-points, 576-point k-mesh for the density of states): 32 s on 16 vCPUs (AMD EPYC).", "Together these used 29 vCPU-minutes."]}}